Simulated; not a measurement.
{"formula": "Sn(SCN)F", "space_group": "Pnma", "property": "electric field gradients and quadrupole couplings", "method": {"name": "r²SCAN+rVV10", "program": "dft", "known_error": "In our tests on 74 crystals, 83 quadrupole couplings of various elements lay typically 10% from the measured ones, and within 25% four times in five, though small ones can be far off."}, "notes": ["The gradients are for atoms at rest. Vzz is the tensor's principal value of largest size. A coupling is the size of eQVzz/h, for the isotope's tabulated quadrupole moment Q (Stone, IAEA, INDC(NDS)-0833, 2021).", "Spin–orbit coupling is left out, which can move the gradients at and beside Sn. In our tests it moved some heavy elements' by next to nothing, and Bi's in Bi₂Se₃ by over half.", "The remaining notes are on the crystal's structure and ground state.", "The gap in r²SCAN+rVV10 is typically 20 to 30% too narrow, by our tests."], "structure": {"cell": {"a": 7.601, "b": 4.292, "c": 11.903}, "sites": [["Sn", "4c", 0.1329, 0.25, 0.1013], ["C", "4c", 0.4314, 0.25, 0.8929], ["N", "4c", 0.3145, 0.25, 0.9575], ["S", "4c", 0.0862, 0.25, 0.7002], ["F", "4c", 0.4215, 0.25, 0.5272]], "relaxed_in": "r²SCAN+rVV10", "starting_structure": "a calculated one from the Materials Project"}, "values": {"sites": {"Sn": {"Vzz_1e21_V_per_m2": -20.0, "asymmetry": 0.25}, "C": {"Vzz_1e21_V_per_m2": -3.35, "asymmetry": 0.04}, "N": {"Vzz_1e21_V_per_m2": -1.72, "asymmetry": 0.19, "Vzz_axis": "towards a neighbouring C", "isotope": "14N", "quadrupole_coupling_size_MHz": 0.849, "highest_NQR_line_MHz": 0.677}, "S": {"Vzz_1e21_V_per_m2": 19.8, "asymmetry": 0.02, "isotope": "33S", "quadrupole_coupling_size_MHz": 33.2, "highest_NQR_line_MHz": 16.6}, "F": {"Vzz_1e21_V_per_m2": -6.77, "asymmetry": 0.27}}}, "ground_state": {"method": "r²SCAN+rVV10", "program": "dft", "energy_above_hull_meV_per_atom": 246, "magnetic_order": "none"}, "notes_on_the_results": {"notes": ["By Löwdin's projections, N's p orbital along the axis of Vzz holds 1.37 electrons, and the two across it 1.29 each on average. These counts move charge from anions to cations, so they compare only between sites with like neighbours, and to about 0.03 electron. In our tests an imbalance of under 0.2 electron followed the gradient poorly."]}, "run_times": {"this_property": ["r²SCAN+rVV10 single point with electric field gradients (20 atoms, 120 k-points): 10 s on 16 vCPUs (AMD EPYC).", "r²SCAN+rVV10 single point (20 atoms, 120 k-points): 12 s on 16 vCPUs (AMD EPYC).", "Together these used 5.9 vCPU-minutes."]}}